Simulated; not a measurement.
{"formula": "Cu2O", "space_group": "Imma", "property": "phonon spectrum", "method": {"name": "harmonic phonons by finite displacements in r²SCAN", "program": "Our DFT code for the forces and phonopy 4.13 for the interpolation, with our own scripts for the force constants and sums", "known_error": "In our tests of r²SCAN, 11 of 136 crystals with a measured structure had an imaginary mode, and in 7 crystals whose lowest mode was at 20i to 73i cm⁻¹, VASP's lay within 9 cm⁻¹ of it."}, "notes": ["The force constants are from frozen waves at 12 distinct wavevectors, on a superlattice that is at least 12 Å across. The softest waves were calculated again with more k-points.", "The electrons are smeared by 0.15 eV, which weakens any anomaly that comes from the Fermi surface.", "The zone's boundary is listed only where a wave doubles the cell.", "In a metal an imaginary mode can depend on the functional: in our test on a compound without moments, one of about 70i cm⁻¹ in r²SCAN was a real 75 in PBEsol.", "The k-points can move a metal's low modes far: in our tests a denser mesh raised one by half in one metal, and made a large imaginary one real in another.", "The dispersion's lines are in the reciprocal axes of the conventional cell, and run from Γ up to the wave that doubles the primitive cell. A point with * is interpolated, which is least sure for the lowest branches, and can make a real mode imaginary.", "A negative frequency is an imaginary one.", "Wavevectors q are in the reciprocal axes of the conventional cell. After ≡ comes the shortest equivalent one.", "The remaining notes are on the crystal's structure and ground state.", "r²SCAN binds monovalent Cu in oxides too weakly against divalent Cu and the metal, by about 0.1 eV for each Cu atom in our test against measurement. So it makes Cu₂O unstable against CuO and Cu, though the real one is stable.", "r²SCAN puts Cu's and Ag's filled d levels too high, so such a compound's gap is typically 0.8 to 1.5 eV too narrow, and can close."], "caution": "Some of these results are doubtful; see the notes after them.", "structure": {"cell": {"a": 6.645, "b": 7.445, "c": 3.163}, "sites": [["Cu", "4a", 0, 0, 0], ["Cu", "4c", 0.25, 0.25, 0.25], ["O", "4e", 0, 0.25, 0.993]], "relaxed_in": "r²SCAN", "starting_structure": "a calculated one from the Open Quantum Materials Database"}, "values": {"has_imaginary_modes": true, "most_imaginary_frequency_cm-1": -24, "most_imaginary_at": "q = (1/2, 0, 1/2)", "highest_frequency_cm-1": 673, "optical_frequencies_at_gamma_cm-1": [59, 67, 68, 69, 129, 148, 169, 186, 266, 322, 450, 564, 578, 648, 673], "frequencies_at_zone_boundary_cm-1": {"q = (1/2, 0, 1/2)": [-24, 8, 46, 68, 77, 90, 108, 125, 136, 148, 166, 320, 386, 400, 584, 598, 610, 660], "q = (0, 1/2, 1/2)": [-20, 28, 34, 78, 85, 97, 99, 112, 144, 194, 219, 245, 336, 462, 543, 614, 639, 640], "q = (0, 0, 1) ≡ (0, 1, 0)": [-18, 50, 57, 58, 83, 94, 110, 112, 126, 126, 186, 288, 330, 438, 573, 599, 636, 652], "q = (1/2, 1/2, 0)": [19, 19, 71, 71, 82, 82, 131, 131, 133, 133, 229, 229, 362, 362, 618, 618, 634, 634]}, "dispersion_cm-1": {"(ζ, 0, 0)": {"ζ = 0": [0, 0, 0, 59, 67, 68, 69, 129, 148, 169, 186, 266, 322, 450, 564, 578, 648, 673], "ζ = 1/4*": [12, 25, 33, 66, 69, 69, 72, 123, 146, 166, 171, 295, 321, 424, 581, 582, 645, 670], "ζ = 1/2": [15, 28, 46, 69, 77, 82, 86, 134, 137, 141, 156, 318, 353, 373, 589, 610, 628, 663], "ζ = 3/4*": [-18, 42, 55, 72, 85, 95, 96, 100, 133, 141, 171, 305, 336, 409, 596, 596, 629, 656], "ζ = 5/6*": [-18, 45, 57, 68, 84, 92, 102, 105, 130, 135, 179, 296, 332, 424, 584, 598, 633, 654], "ζ = 1": [-18, 50, 57, 58, 83, 94, 110, 112, 126, 126, 186, 288, 330, 438, 573, 599, 636, 652]}, "(0, ζ, 0)": {"ζ = 0": [0, 0, 0, 59, 67, 68, 69, 129, 148, 169, 186, 266, 322, 450, 564, 578, 648, 673], "ζ = 1/4*": [9, 23, 62, 62, 70, 71, 82, 128, 146, 181, 184, 271, 295, 448, 566, 592, 647, 667], "ζ = 1/2": [8, 43, 58, 70, 74, 75, 118, 124, 139, 173, 231, 234, 282, 443, 569, 620, 643, 648], "ζ = 3/4*": [-13, 52, 54, 76, 78, 85, 117, 125, 130, 134, 194, 280, 305, 439, 572, 617, 638, 643], "ζ = 1": [-18, 50, 57, 58, 83, 94, 110, 112, 126, 126, 186, 288, 330, 438, 573, 599, 636, 652]}, "(0, 0, ζ)": {"ζ = 0": [0, 0, 0, 59, 67, 68, 69, 129, 148, 169, 186, 266, 322, 450, 564, 578, 648, 673], "ζ = 1/4*": [4, 15, 35, 59, 65, 67, 79, 123, 147, 165, 198, 300, 323, 463, 551, 578, 647, 670], "ζ = 1/2": [-21, 22, 25, 62, 80, 80, 86, 109, 144, 158, 202, 320, 336, 462, 541, 581, 640, 662], "ζ = 3/4*": [33, 45, 55, 59, 79, 89, 97, 103, 135, 144, 200, 309, 327, 451, 555, 589, 640, 655], "ζ = 1": [-18, 50, 57, 58, 83, 94, 110, 112, 126, 126, 186, 288, 330, 438, 573, 599, 636, 652]}}, "density_of_states": {"bin_width_cm-1": 40, "percent_of_modes": [8, 19, 13, 11, 7, 2, 2, 5, 3, 2, 3, 2, 0, 1, 6, 9, 6], "percent_imaginary": 1.0}, "mean_frequency_cm-1": null, "zero_point_energy_meV_per_atom": null, "vibrational_entropy_J_per_K_mol_atoms": null, "isochoric_heat_capacity_J_per_K_mol_atoms": null}, "measured": ["Measured on Cu2O (cuprite, Pn-3m): highest zone-centre phonon 605 cm⁻¹ (single crystal, infrared reflectance with Kramers-Kronig transformation).", "Measured on Cu2O (Pn-3m): highest zone-centre phonon 79 meV (Γ4- (Γ15-) mode)."], "ground_state": {"method": "r²SCAN", "program": "our DFT code", "energy_above_hull_meV_per_atom": 148, "magnetic_order": "none"}, "notes_on_the_results": {"notes": ["There are imaginary modes at 4 of the 12 wavevectors that were calculated. The lowest calculated mode is 24i cm⁻¹ at q = (1/2, 0, 1/2). It has 100% of its kinetic energy on Cu, and moves the atoms mostly along c. Cu moves furthest. So the crystal, as calculated, would probably distort at 0 K, unless zero-point motion prevents it. Heat can make such a structure stable, which harmonic phonons can't show.", "The sums over the modes don't count as values, since they need every mode to be real. With every imaginary mode, which is 1.0% of all, taken as a real one of the same size, the sums over the zone give a mean frequency of 254 cm⁻¹, a zero-point energy of 47.2 meV per atom, and at 298 K an entropy of 33.7 and a heat capacity of 21.0 J/(K·mol of atoms). The lowest gap in the spectrum runs from 465 to 541 cm⁻¹.", "It's calculated as a metal, without LO–TO splitting, so if the real crystal has a gap, the top of each band of modes may be too low.", "The remaining notes are on the crystal's structure and ground state.", "The crystal's relaxation began in space group Pnma with 12 atoms in the primitive cell, and ended within 0.03 Å of the higher symmetry of space group Imma.", "Another structure of this formula, a measured one (COD 9007497) in space group Pn-3m, lies 122 meV per atom below the crystal."]}, "run_times": {"this_property": ["Our DFT code, r²SCAN single point (6 atoms, 1,152 k-points): 21 s on 4 vCPUs (AMD EPYC).", "Our DFT code, r²SCAN single point, 92 runs: from 12 s (6 atoms, 2,880 k-points) to 2.7 min (24 atoms, 720 k-points) on 16 vCPUs, summing to 87 min.", "phonopy, phonon spectrum and thermal properties from given force constants (6 atoms): 2 s on 4 vCPUs (AMD EPYC).", "phonopy, phonon density of states from given force constants (6 atoms): 2 s on 4 vCPUs (AMD EPYC).", "phonopy, phonon dispersion from given force constants (6 atoms): 2 s on 4 vCPUs (AMD EPYC).", "Together these used 23 vCPU-hours."]}}